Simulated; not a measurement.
{"title": "Dissociative adsorption, on bare Ag(111): Ti(NMe₂)₄ dissociates at its bond to NMe₂", "sort": "dissociative adsorption", "process": "Steps of this sort occur in chemical vapour and atomic layer deposition. These molecules and this surface are one of many combinations that were calculated for comparison, and need not be a working process.", "equation": "Ti(NMe₂)₄ → Ti(NMe₂)₃* + NMe₂*", "notation": "A star marks what is bound to the surface. NMe₂ is dimethylamido.", "surface": "bare Ag(111)", "molecules": ["Ti(NMe₂)₄, tetrakis(dimethylamido)titanium (TDMAT)"], "series": [{"series": "on several surfaces: Ti(NMe₂)₄ dissociates at its bond to NMe₂", "what_changes": "the surface", "here": "bare Ag(111)"}, {"series": "on bare Ag(111): TiL₄ dissociates at its bond to L", "what_changes": "the ligand L", "here": "NMe₂"}], "method": {"slab": "The slab was cut from the bulk crystal, with 4 atomic layers. The lowest 2 are held at the bulk's places. The cell has r²SCAN+rVV10's own lattice constants. For this record DFT relaxed all but the 32 held atoms of the slab's 64 (Ag₆₄), in a periodic cell of 11.53 by 11.53 Å at 120° (1.15 nm²) that is 27.5 Å high.", "dft": "Plane-wave PAW DFT in our DFT code, with a cutoff of 510 eV (around which the plane waves fade out), a 4×4 mesh of k-points shifted from Γ by 0.5 and 0.5 of a step, Gaussian smearing of 0.2 eV and a dipole correction. Each gas is one molecule in a box, at the same cutoff. Structures were converged on r²SCAN+rVV10's own forces, to 0.03 eV/Å unless a doubt says otherwise, by our optimiser, in which a learned potential only chooses the next point. Each energy is then a single point with a search for lower electronic states, magnetic ones included. The values in rev-vdW-DF2 and RPBE are such single points on r²SCAN+rVV10's structures, and not those methods' own minima or saddles. RPBE has no dispersion term, so can put a state that dispersion binds, as it does a large adsorbed molecule, far too high.", "search": "Paths were searched with the potential PET-MAD (PET-MAD-S 1.6, learned from r²SCAN without spin), with D3(BJ) added. From 6 choices of reacting atoms it relaxed 224 poses with the bonds half made, tried to climb from 32 of them to saddles, and drove the bonds from 20 other starts, and found 21 paths, repeats included. The choices were of these sorts: over one Ag atom; with the molecule's Ti brought to an Ag atom bonded to nine Ag, and its N to an Ag atom bonded to nine Ag; with only the ligand brought to an Ag atom bonded to nine Ag. A second learned potential made 192 further searches for saddles and relaxed 200 poses of the adsorbed gas. 8 of the lowest paths were then tried in DFT. The record gives one that runs downhill from the gas if there is one, and otherwise the lowest, preferring those without side reactions. Each saddle has a negative curvature in DFT, and was followed down on both sides. A lower path, or another reaction altogether, may exist. Any barrier between the gas and the path's start wasn't searched for in DFT.", "zero_point_terms": "They are harmonic, from the vibrations of 14 atoms at and around the reacting bonds, with all the others held. Each is for r²SCAN+rVV10's own states, and needn't suit a method whose value is between others. None is given for a value whose free molecule isn't wholly among those atoms.", "warnings": "The optimiser's points go through the program's interface for dynamics, which can warn of a trajectory's energy whenever the search jumps to an unrelated structure. A real change of electronic state at a given structure shows against its single point, and is then listed as a doubt."}, "known_errors": ["This sort of step missed our check against measurements. Against 10 barriers from the gas to the dissociation of H₂, CH₄ and NH₃ on elemental metals, derived from experiments, r²SCAN+rVV10 was off by 0.34 eV on average (55% of their mean size), and too low in 9. Of 24 differences over 0.3 eV between those cases, r²SCAN+rVV10 had the right sign in 24, and was off by 0.26 eV (35%) on average. Most of the references are for a rigid face, where ours relaxes. That of H₂ on Ru is on the way in from the gas, where ours is a later saddle. No precursor was checked.", "In 97 random steps of this kind, searched with one potential, a second search with twice the tries found a path more than 0.1 eV lower, or one with no barrier, in 16, where barriers averaged 0.9 eV. Three slower ones hadn't ended, and neither search can find a mechanism that wasn't among its routes.", "On our structures, mostly of non-metals, VASP's single points repeated 133 of r²SCAN+rVV10's barriers to 0.008 eV on average (1% of their mean size), and 159 reaction energies to 0.012 eV (1%). A finer k-mesh moved such values by under 0.01 eV on average (under 1%), and by 0.17 eV at most.", "Energies are electronic ones, extrapolated to no smearing, with no zero-point, thermal or entropy terms and no spin–orbit coupling. They hold for this slab and coverage, and the slab's size wasn't varied for this case."], "reacting_bonds": {"site_and_mechanism": "over one Ag atom", "bonds_to_break": ["Ti65–N76"], "pairs_that_the_search_drew_together": ["Ti65–Ag53", "N76–Ag53"]}, "outcome": "One saddle was found on the path.", "values": [{"quantity": "barrier", "definition": "The energy of the saddle less that of the path's start.", "eV": {"r²SCAN+rVV10": 1.24, "rev-vdW-DF2": 1.23, "RPBE": 1.37}, "agreement": "The slab's 2 methods with dispersion span 0.01 eV, or 1% of r²SCAN+rVV10's value.", "zero_point_term_to_add_eV": {"r²SCAN+rVV10": -0.03}}, {"quantity": "saddle's energy from the gas", "definition": "The energy of the saddle less that of the reactants apart. It's negative where the saddle lies below the gas's level.", "eV": {"r²SCAN+rVV10": 0.01, "rev-vdW-DF2": 0.46, "RPBE": 2.93}, "agreement": "The slab's 2 methods with dispersion agree on the sign, and span 0.45 eV."}, {"quantity": "reverse barrier", "definition": "The energy of the saddle less that of the path's end.", "eV": {"r²SCAN+rVV10": 0.49, "rev-vdW-DF2": 0.49, "RPBE": 0.44}, "agreement": "The slab's 2 methods with dispersion span 0.00 eV, or 0% of r²SCAN+rVV10's value.", "zero_point_term_to_add_eV": {"r²SCAN+rVV10": 0.0}}, {"quantity": "largest rise", "definition": "Each method's own largest rise from one state to a later one, between the reactants and the products, among the states that it calculated. In r²SCAN+rVV10 it's from the path's start to the saddle.", "eV": {"r²SCAN+rVV10": 1.24, "rev-vdW-DF2": 1.23, "RPBE": 2.93}, "agreement": "The slab's 2 methods with dispersion span 0.01 eV, or 1% of r²SCAN+rVV10's value.", "zero_point_term_to_add_eV": {"r²SCAN+rVV10": -0.03}}, {"quantity": "adsorption energy", "definition": "The energy of the path's start less that of the reactants apart. It's negative where the gas binds, before it reacts. Only places near the reacting sites were searched.", "eV": {"r²SCAN+rVV10": -1.23, "rev-vdW-DF2": -0.77, "RPBE": 1.56}, "agreement": "The slab's 2 methods with dispersion agree on the sign, and span 0.46 eV, or 37% of r²SCAN+rVV10's value. RPBE, without dispersion, has the opposite sign to r²SCAN+rVV10."}, {"quantity": "reaction energy", "definition": "The energy of the path's end less that of the reactants apart. It's negative where the step releases energy. The product is the minimum in which this path ends, and may not be the lowest.", "eV": {"r²SCAN+rVV10": -0.48, "rev-vdW-DF2": -0.03, "RPBE": 2.49}, "agreement": "The slab's 2 methods with dispersion agree on the sign, and span 0.45 eV, or 94% of r²SCAN+rVV10's value. RPBE, without dispersion, has the opposite sign to r²SCAN+rVV10."}], "notes": ["A separate search over sites and conformers found no product of this equation alone that lies more than 0.05 eV below this path's.", "No rate is given, since the barrier or the vibrations that were calculated don't support one."], "states": {"about": "All of these are r²SCAN+rVV10's, unless a key names another method. An atom's number is its place in the cell, and a bonded neighbour is any atom within about 1.3 times the sum of the covalent radii, which at a saddle can be a mere contact. Energies count from the surface before the step, with any arriving gas far away. An imaginary wavenumber is from DFT's curvature along a direction that the optimiser's model gave, so its size is a lower limit. Where a molecule has no bound empty level, its LUMO is a state of its box. A d band's centre is taken from 10 eV below the Fermi level to 5 eV above. The dipole is the whole cell's, and is positive where its positive end is on top.", "in_order": [{"state": "the surface before the step", "is": "a minimum", "bonded_neighbours_Å": {"Ag53": "9 Ag at 2.87 to 2.88"}, "bader_charges_e": {"Ag53": -0.02}, "work_function_eV": 4.51, "d_band_centres_from_the_fermi_level_eV": {"Ag53": -4.42}, "dipole_e_Å": 0.0}, {"state": "the arriving gas", "is": "a molecule of TiC₈H₂₄N₄", "lengths_Å": {"Ti65–N76": 1.91}, "bonded_neighbours_Å": {"Ti65": "N76 1.91, N94 1.91, N85 1.91, N67 1.91", "N76": "C75 1.44, C77 1.45, Ti65 1.91"}, "bader_charges_e": {"Ti65": 2.07, "N76": -1.22}, "homo_lumo_gap_eV": {"r²SCAN+rVV10": 3.47}}, {"state": "the path's start", "is": "a minimum", "energy_eV": -1.23, "lengths_Å": {"Ti65–N76": 1.98, "Ti65–Ag53": 3.47, "N76–Ag53": 2.54}, "bonded_neighbours_Å": {"Ag53": "9 Ag at 2.89 to 2.97", "Ti65": "N85 1.91, N94 1.92, N67 1.96, N76 1.98", "N76": "C77 1.46, C75 1.46, Ti65 1.98"}, "bader_charges_e": {"Ag53": 0.07, "Ti65": 2.04, "N76": -1.18, "sum over the atoms from the gas": 0.04}, "work_function_eV": 3.15, "dipole_e_Å": 0.87}, {"state": "the saddle", "is": "a saddle", "energy_eV": 0.01, "lengths_Å": {"Ti65–N76": 3.11, "Ti65–Ag53": 2.87, "N76–Ag53": 2.39}, "imaginary_wavenumber_per_cm": 46, "bonded_neighbours_Å": {"Ag53": "N76 2.39, 9 Ag at 2.85 to 3.07, Ti65 2.87", "Ti65": "N85 1.89, N94 1.90, N67 1.94, Ag53 2.87, Ag57 3.03", "N76": "C75 1.46, C77 1.46, Ag49 2.35, Ag53 2.39"}, "bader_charges_e": {"Ag53": -0.06, "Ti65": 1.93, "N76": -1.08, "sum over the atoms from the gas": 0.02}, "work_function_eV": 3.22, "dipole_e_Å": 0.83, "other_bonds_since_the_reactants": "Ag49–N76 and Ag57–Ti65 formed"}, {"state": "the path's end", "is": "a minimum", "energy_eV": -0.48, "lengths_Å": {"Ti65–N76": 5.56, "Ti65–Ag53": 4.82, "N76–Ag53": 2.29}, "bonded_neighbours_Å": {"Ag53": "N76 2.29, 9 Ag at 2.86 to 3.01", "Ti65": "N85 1.89, N67 1.89, N94 1.90, Ag57 2.93, Ag60 3.06, Ag61 3.14", "N76": "C75 1.45, C77 1.45, Ag53 2.29, Ag49 2.32"}, "bader_charges_e": {"Ag53": 0.14, "Ti65": 1.9, "N76": -1.06, "sum over the atoms from the gas": 0.02}, "work_function_eV": 3.28, "dipole_e_Å": 0.79, "other_bonds_since_the_reactants": "Ag49–N76, Ag57–Ti65, Ag60–Ti65 and Ag61–Ti65 formed"}]}, "structures": {"about": "Positions in Å of the reacting groups and the atoms that hold them, with the vacuum along +z. The slab is periodic in its plane, so two bonded atoms may be printed a cell apart. The minima and saddles are r²SCAN+rVV10's.", "the path's start": "Ag49 -0.03 6.66 13.02; Ag53 2.86 6.65 13.20; Ag57 5.75 6.66 13.14; Ag60 7.21 4.14 13.01; Ag61 8.65 6.67 13.00; Ti65 4.28 5.84 16.27; C66 7.28 5.95 16.05; N67 6.02 6.66 15.89; C68 6.24 8.06 16.19; H69 8.08 6.47 15.51; H70 7.57 5.88 17.10; H71 7.23 4.94 15.62; H72 6.68 8.20 17.19; H73 5.31 8.64 16.14; H74 6.93 8.51 15.46; C75 1.49 6.27 16.22; N76 2.70 6.91 15.72; C77 2.61 8.34 15.98; H78 0.61 6.61 15.65; H79 1.53 5.19 16.12; H80 1.32 6.52 17.28; H81 3.44 8.88 15.54; H82 2.57 8.55 17.06; H83 1.69 8.75 15.53; C84 3.05 3.01 16.04; N85 4.16 3.93 16.15; C86 5.33 3.24 16.67; H87 2.20 3.45 15.51; H88 2.72 2.66 17.03; H89 3.35 2.12 15.46; H90 6.07 3.95 17.04; H91 5.05 2.58 17.50; H92 5.81 2.63 15.88; C93 3.72 4.95 19.11; N94 4.12 5.98 18.18; C95 4.37 7.22 18.89; H96 4.50 4.75 19.86; H97 2.82 5.26 19.68; H98 3.49 4.02 18.60; H99 4.62 8.03 18.20; H100 3.49 7.54 19.46; H101 5.20 7.12 19.60", "the saddle": "Ag49 0.01 6.67 13.08; Ag53 2.88 6.67 13.31; Ag57 5.73 6.67 13.16; Ag60 7.20 4.16 13.00; Ag61 8.66 6.67 13.00; Ti65 4.28 6.58 15.82; C66 7.05 5.49 16.07; N67 6.22 6.65 15.86; C68 6.96 7.86 16.18; H69 7.95 5.53 15.44; H70 7.40 5.44 17.12; H71 6.52 4.57 15.83; H72 7.20 7.89 17.25; H73 6.41 8.76 15.91; H74 7.92 7.88 15.63; C75 0.76 5.58 15.86; N76 1.26 6.70 15.07; C77 0.89 7.92 15.77; H78 -0.33 5.66 16.03; H79 0.94 4.63 15.37; H80 1.23 5.55 16.86; H81 1.35 8.80 15.30; H82 1.23 7.90 16.82; H83 -0.20 8.08 15.78; C84 3.41 3.70 16.36; N85 3.98 4.96 16.75; C86 4.63 4.86 18.05; H87 2.94 3.77 15.37; H88 2.64 3.37 17.07; H89 4.17 2.91 16.31; H90 5.15 5.78 18.30; H91 3.88 4.67 18.84; H92 5.35 4.04 18.07; C93 3.38 7.98 18.33; N94 3.80 8.03 16.95; C95 3.96 9.40 16.51; H96 4.17 8.34 19.01; H97 2.49 8.61 18.49; H98 3.11 6.96 18.62; H99 4.32 9.45 15.47; H100 3.01 9.95 16.54; H101 4.68 9.95 17.14", "the path's end": "Ag49 -0.01 6.66 13.16; Ag53 2.91 6.71 13.14; Ag57 5.77 6.65 13.09; Ag60 7.19 4.19 13.10; Ag61 8.61 6.66 13.13; Ti65 6.93 5.86 15.66; C66 9.77 5.49 16.11; N67 8.68 6.45 16.07; C68 9.11 7.75 16.55; H69 10.64 5.88 15.56; H70 10.08 5.29 17.15; H71 9.49 4.55 15.63; H72 9.50 7.67 17.58; H73 8.30 8.47 16.55; H74 9.92 8.14 15.92; C75 1.74 5.54 15.79; N76 1.49 6.68 14.93; C77 1.46 7.86 15.79; H78 1.00 5.47 16.61; H79 1.69 4.59 15.23; H80 2.73 5.58 16.26; H81 1.21 8.77 15.23; H82 2.43 8.04 16.28; H83 0.71 7.76 16.59; C84 5.22 3.71 16.20; N85 6.62 4.09 16.27; C86 7.43 2.99 16.75; H87 4.61 4.52 15.78; H88 4.82 3.46 17.20; H89 5.08 2.83 15.55; H90 8.46 3.30 16.90; H91 7.04 2.62 17.71; H92 7.41 2.16 16.03; C93 4.97 6.70 17.77; N94 5.76 7.02 16.60; C95 5.73 8.44 16.32; H96 5.37 7.22 18.65; H97 3.93 7.01 17.64; H98 4.99 5.63 17.97; H99 6.39 8.70 15.49; H100 4.72 8.76 16.02; H101 6.03 9.03 17.20"}, "run_times": ["search for the step's paths with the learned potential PET-MAD and D3(BJ) (101 atoms): 3,922 s on 16 vCPUs (Intel Xeon).", "first guesses at the step's saddles with the learned potential PET-MAD and D3(BJ) (101 atoms): 337 s on 16 vCPUs (Intel Xeon).", "searches for saddles and their ends with a learned potential, and not DFT, 3 runs (101 atoms): 16 to 229 s each on one shared H100.", "turning groups about their bonds, with no energies: 4 s on 4 vCPUs (AMD EPYC).", "relaxations with a learned potential, and not DFT, 2 runs (101 atoms): 48 to 56 s each on one shared H100.", "checks of the proposed structures with the learned potential PET-MAD and D3(BJ), 2 runs (101 atoms): 26 to 150 s each on 8 vCPUs (AMD EPYC, Intel Xeon).", "r²SCAN+rVV10 relaxation in our DFT code, with the learned potential PET-MAD choosing the steps, 9 runs (64 to 101 atoms): 77 to 1,070 s each on 32 vCPUs (AMD EPYC, Intel Xeon).", "r²SCAN+rVV10 single point in our DFT code, with a search for lower electronic states, 12 runs (64 to 101 atoms): 476 to 2,276 s each on 32 vCPUs (AMD EPYC, Intel Xeon).", "r²SCAN+rVV10 relaxation of a molecule in our DFT code, with the learned potential PET-MAD choosing the steps (37 atoms): 38 s on 16 vCPUs (AMD EPYC).", "r²SCAN+rVV10 single point of a molecule in our DFT code, with a search for lower electronic states (37 atoms): 40 s on 16 vCPUs (AMD EPYC).", "r²SCAN+rVV10 search for saddles and their ends in our DFT code, with the learned potential PET-MAD choosing the steps (101 atoms): 30,832 s on 32 vCPUs (Intel Xeon).", "search for the lowest product with the learned potential PET-MAD and D3(BJ) (101 atoms): 970 s on 16 vCPUs (AMD EPYC).", "rev-vdW-DF2 single point of a molecule in our DFT code, with a search for lower electronic states (37 atoms): 34 s on 16 vCPUs (AMD EPYC).", "RPBE single point of a molecule in our DFT code, with a search for lower electronic states (37 atoms): 15 s on 16 vCPUs (AMD EPYC).", "rev-vdW-DF2 single point in our DFT code, with a search for lower electronic states (64 atoms): 302 s on 32 vCPUs (AMD EPYC).", "RPBE single point in our DFT code, with a search for lower electronic states (64 atoms): 336 s on 32 vCPUs (Intel Xeon).", "rev-vdW-DF2 single points on 3 structures in our DFT code, with a search for lower electronic states (101 atoms): 1,559 s on 32 vCPUs (AMD EPYC).", "RPBE single points on 3 structures in our DFT code, with a search for lower electronic states (101 atoms): 1,039 s on 32 vCPUs (AMD EPYC).", "r²SCAN+rVV10 force constants by finite differences in our DFT code, 4 runs (64 to 101 atoms): 358 to 7,948 s each on 32 vCPUs (AMD EPYC, Intel Xeon).", "r²SCAN+rVV10 force constants by finite differences in our DFT code (37 atoms): 607 s on 16 vCPUs (AMD EPYC)."]}